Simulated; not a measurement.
{"formula": "Ca2Pd2Pt2As3", "space_group": "I-4m2", "property": "optical response and colour of a metal", "method": {"name": "r²SCAN", "program": "dft", "known_error": "In our tests on 21 metals, its reflectance near 633 nm missed the measured one by 4 percentage points in the median, but by 19 to 28 in copper, TiN and AuAl₂, and in an earlier test by 38 in VN."}, "notes": ["The spectrum is that of independent particles, without local fields or spin–orbit coupling. The free electrons' damping isn't calculated, but taken as 0.1 eV. The transitions between bands are smeared by 0.1 eV, and their lifetimes, which would smooth peaks and dips, are left out.", "A reflectance is a flat surface's at normal incidence, and the colour is that of its mirror reflection in daylight. They and ε are means over polarisations. The film is free-standing and has that mean ε, and the sunlight is AM1.5G. The sphere is far smaller than the wavelength, and a value for a range is a mean over photon energy.", "The lowest plasmon is taken as the first energy at which ε₁ rises through zero with an ε₂ under 2, or under 5 if that zero is sharp. The strongest peak of energy loss can lie far higher. Over 8 eV ε₁ often grazes zero, so the plasmon can be many eV wide, and another zero could have counted. Its energy hasn't been tested against measurement."], "values": {"unscreened_plasma_energy_of_free_electrons_eV": 3.38, "least_unscreened_plasma_energy_over_polarisations_eV": 2.12, "polarisation_of_plasmon_and_onset": "across c", "lowest_plasmon_eV": 14.14, "interband_onset_eV": null, "reflectance_percent": {"450 nm": 44, "550 nm": 45, "633 nm": 49, "650 nm": 49}, "permittivity_at_633_nm": {"ε1": -0.4, "ε2": 16}, "interband_ε2": {"0.5 eV": 25, "0.75 eV": 20, "1 eV": 24, "1.25 eV": 22, "1.5 eV": 20, "2 eV": 15, "3 eV": 9.5, "5 eV": 5.5}, "plasmonic_quality_−ε1/ε2_at_633_nm": 0.02, "colour_CIELAB": {"L*": 73, "a*": 3, "b*": 2, "C*": 3}, "sunlight_absorbed_by_an_opaque_piece_percent": 48, "daylight_through_a_10_nm_film_percent": 32, "width_of_hyperbolic_range_eV": 0.14, "absorption_of_a_small_sphere_in_water_um2_per_um3": {"400 to 700 nm": 20, "700 to 1350 nm": 7.3}, "mean_interband_ε2_from_800_to_2500_nm": 22}, "structure": {"cell": {"a": 4.203, "c": 20.091}, "sites": [["Ca", "4e", 0, 0, 0.1295], ["Pd", "4f", 0, 0.5, 0.4995], ["Pt", "4e", 0, 0, 0.3075], ["As", "2c", 0, 0.5, 0.25], ["As", "4e", 0, 0, 0.4266]], "relaxed_in": "r²SCAN", "starting_structure": "a calculated one, made by putting other elements into a structure from the Materials Project or the Crystallography Open Database and relaxing it with the learned potential PET-OMat"}, "ground_state": {"method": "r²SCAN", "program": "dft", "energy_above_hull_meV_per_atom": 5, "magnetic_order": "none"}, "notes_on_the_results": {"notes": ["The free electrons' plasma energy is 3.38 eV (3.9 across c and 2.1 along c). The plasmon is given for light polarised across c, where the crystal conducts best. That polarisation's ε₁ first rises through zero at 2.01 eV, but with an ε₂ of 10 that is too damped to count as a plasmon. The lowest zero that is sharp, or has little loss, is the plasmon at 14.14 eV.", "Up to 8 eV, the mean ε₂ of the transitions between bands has a local peak of 7.9 at 4.2 eV. For light polarised across c, the ε₂ of the transitions between bands is already over 1 at 0.3 eV, the lowest energy that is looked at, so no onset is given. A clear window, in which it stays under 1 just above the plasmon, is looked for only where the plasmon lies under 5 eV.", "At 633 nm, by axis, ε is −0.22 + 11i across c and −0.77 + 27i along c. Depending on the polarisation, it reflects 44% across c and 59% along c, a contrast of 15 points.", "Between 0.5 and 5 eV, a small sphere of it in water absorbs with its most prominent peak at 3.64 eV, where its cross-section for each volume is 45 μm² per μm³ and ε is −1.6 + 6.0i for the polarisation that absorbs most. By 5 eV that cross-section has risen further, to 57. The sphere's plasmon needs ε₁ near −3.5 and a small ε₂.", "From 0.54 eV to 0.68 eV the crystal is hyperbolic: ε₁ is negative for one polarisation and positive for another, and in both larger in size than ε₂. The loss matters least at 0.59 eV, where ε is −37 + 29i across c and 25 + 20i along c. Its lower end is set by the positive ε₁, and just beyond it ε is 20 + 21i along c. Its upper end is set by the negative ε₁, and just beyond it ε is −22 + 23i across c."]}, "run_times": {"this_property": ["r²SCAN single point with independent-particle optics (9 atoms, 400 k-points, 200-point k-mesh for the optics, 153 bands, k·p interpolation between the k-points): 98 s on 4 vCPUs (AMD EPYC)."]}}